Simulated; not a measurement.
{"formula": "Ni6Pd5Pt", "space_group": "Immm", "property": "magnetocrystalline anisotropy and orbital moments", "method": {"name": "r²SCAN with spin–orbit coupling, in the projected form, by second variation, summed by tetrahedra, without the spins' canting", "program": "dft", "known_error": "On 20 ferromagnetic metals in our tests, given their measured structures and orders, it had the measured easy direction for 16 and the anisotropy constant within a factor of two for 10, but another order can reverse its sign. r²SCAN has no unique form for spins that can tilt. On 60 random magnets with small cells, in the DFT code but with smearing, older PAW data and coarser k-meshes, the spin–orbit part in its multicollinear form, which we trust less, differed from the projected form's by a median of 21%, and had the other sign for 6."}, "notes": ["The anisotropy field is 2K/M, the magnetic hardness is √(K/μ₀M²), and the bound on the energy product is for a coercivity as large as that field.", "The anisotropy is for 0 K, and includes the dipolar energy. We haven't tested the orbital moments against measurements.", "An element's sites are numbered as they come in the structure.", "The remaining notes are on the crystal's structure and ground state.", "r²SCAN can give a metal moments that are too large, or that the real one lacks, and can choose the wrong order."], "caution": "Some of these results are doubtful; see the notes after them.", "structure": {"cell": {"a": 3.81, "b": 7.136, "c": 11.423}, "sites": [["Ni", "4g", 0, 0.251, 0], ["Ni", "8l", 0, 0.2495, 0.3339], ["Pd", "2b", 0, 0.5, 0.5], ["Pd", "4i", 0, 0, 0.166], ["Pd", "4j", 0.5, 0, 0.3325], ["Pt", "2c", 0.5, 0.5, 0]], "relaxed_in": "r²SCAN", "starting_structure": "a calculated one from the Alexandria database"}, "values": {"anisotropy_constant_MJ_per_m3": 0.47, "anisotropy_energy_meV_per_magnetic_atom": 0.077, "easy_axis": "b", "hard_axis": "a", "direction_is_clear_of_the_k_point_error": true, "anisotropy_field_T": 2.1, "magnetic_hardness_parameter": 1.36, "bound_on_the_energy_product_kJ_per_m3": 64, "spin_magnetisation_T": 0.57, "orbital_moments_μB": {"spins along b": {"Ni1": 0.071, "Ni2": 0.081, "Pd1": 0.029, "Pd2": 0.033, "Pd3": 0.011, "Pt": 0.159}, "spins along c": {"Ni1": 0.047, "Ni2": 0.076, "Pd1": 0.03, "Pd2": 0.034, "Pd3": 0.027, "Pt": 0.143}}}, "ground_state": {"method": "r²SCAN", "program": "dft", "energy_above_hull_meV_per_atom": 48, "magnetic_order": "ferromagnetic"}, "notes_on_the_results": {"notes": ["Spin–orbit coupling is added to the collinear state by second variation. In r²SCAN the spin moments within atomic spheres are Ni1 0.98, Ni2 0.99, Pd1 0.34, Pd2 0.35, Pd3 0.36, Pt 0.44 μB. The magnetic atoms are taken to be those of Ni1 and Ni2.", "The easiest direction is b. Spins along c cost 0.077 meV per magnetic atom more, and along a, the hardest, 0.307. The barrier between the first two is K = 0.47 MJ/m³, to within about 0.05 from the k-points and how they are summed.", "In meV per magnetic atom, the energy along c less that along b is made of +0.077 from spin–orbit coupling in second variation with smearing, +0.001 from removing the smearing and −0.002 from the dipolar fields between the atoms (without a sample's shape). Half the change in each element's spin–orbit energy is Ni +0.244, Pd −0.044, Pt −0.128. That splits what two elements cause together equally between them, and would add up to the first part if second order were exact.", "Orbital moments are means over a site's atoms, projected on orthogonalised (Löwdin) atomic orbitals, in second variation, and positive where parallel to the atom's spin.", "The elements' parts nearly cancel, so second variation may be far off a self-consistent result.", "The dipolar part is summed over the spin density of the run without spin–orbit coupling. It leaves out each atom's field on itself, taking an atom to be all the points that lie nearest to it. With touching spheres as the atoms, it would be −0.001 meV per magnetic atom, in place of −0.002.", "In its projected form, r²SCAN sees the spin density only along the direction that is being tested, so a tilt of the spins away from that direction has no exchange field. Symmetry lets the spins cant when they lie along some of these directions. The projected form leaves out the energy of that canting, which can exceed the whole anisotropy, and reverse its sign.", "By the DFT code's own check, the state without spin–orbit coupling may be unstable. No lower one was sought, and it could have another anisotropy.", "The finest k-mesh has 9,720 points. The directions' energies are summed on it by tetrahedra, which have no smearing but converge more slowly with the k-mesh. The density, the spin and orbital moments and the elements' shares have a Gaussian smearing of 0.1 eV. The PAW data and the cutoff, of 627 eV, are the defaults of the DFT code."]}, "run_times": {"this_property": ["r²SCAN single point (12 atoms, 360 k-points, spin-polarised): 61 s on 8 vCPUs (Intel Xeon).", "NumPy and SciPy, dipolar sum over the spin density: 5 s on 8 vCPUs (Intel Xeon).", "r²SCAN single point with force-theorem magnetic anisotropy, continued from the converged state, 2 runs (12 atoms, 360 k-points, spin-polarised): 5.3 min (2,880-point k-mesh for the non-self-consistent bands) and 60 min (9,720-point k-mesh for the non-self-consistent bands) on 8 vCPUs (Intel Xeon).", "Together these used 8.8 vCPU-hours."]}}